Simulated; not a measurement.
{"formula": "Ni2CuSb", "space_group": "I4/mmm", "property": "plasma frequency and Fermi velocity", "method": {"name": "r²SCAN", "program": "The DFT code and BoltzTraP2 26.3.1", "known_error": "In our tests on 28 metals, its plasma frequencies missed the measured ones by 13% in the median and were mostly too high, most of all in the magnets Fe and FeSn, at 1.7 and 2.6 times the measured."}, "notes": ["BoltzTraP2 interpolated the bands from 349 irreducible k-points. The sums over the Fermi surface are at 300 K, without spin–orbit coupling. The plasma frequency is Drude's, unscreened. All electrons are taken to have one mean free path λ, which isn't calculated. Correlations that make electrons heavier are left out."], "values": {"plasma_frequency_eV": 6.67, "rms_fermi_velocity_1e5_m_per_s": 6.91, "resistivity_times_mean_free_path_1e-16_ohm_m2": 7.63, "lowest_plasma_frequency_eV": 6.61, "highest_plasma_frequency_eV": 6.7, "resistivity_times_mean_free_path_along_best_axis_1e-16_ohm_m2": 7.6, "resistivity_times_mean_free_path_along_worst_axis_1e-16_ohm_m2": 7.69}, "structure": {"cell": {"a": 4.203, "c": 5.886}, "sites": [["Ni", "4d", 0, 0.5, 0.25], ["Cu", "2a", 0, 0, 0], ["Sb", "2b", 0, 0, 0.5]], "relaxed_in": "r²SCAN", "starting_structure": "a calculated one from the Alexandria database"}, "ground_state": {"method": "r²SCAN", "program": "dft", "energy_above_hull_meV_per_atom": 67, "magnetic_order": "none"}, "notes_on_the_results": {"notes": ["The plasma frequency is 6.70 eV in the ab plane and 6.61 along c, with a root mean square of 6.67. On their own k-mesh, these sums have 0.46 states per eV and atom at the Fermi level.", "The resistivity times λ is 7.60 × 10⁻¹⁶ Ω m² in the ab plane and 7.69 along c, with a harmonic mean of 7.63.", "The remaining notes are on the crystal's structure and ground state.", "The crystal's structure is within 0.1 Å of space group Fm-3m."]}, "run_times": {"this_property": ["r²SCAN single point with band energies, 3 runs (4 atoms, 10×10×10 k-mesh): from 12 s (bands at 126 k-points) to 17 s (bands at 320 k-points) on 4 vCPUs (Intel Xeon), summing to 44 s.", "BoltzTraP2, band interpolation and Boltzmann transport, 2 runs (4 atoms, 3 bands): 8 s (126 irreducible k-points) and 9 s (349 irreducible k-points) on 4 vCPUs (AMD EPYC).", "Together these used 4.1 vCPU-minutes."]}}